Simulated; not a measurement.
{"formula": "K2NaRhCl6", "space_group": "P-3m1", "property": "Bader charges", "method": {"name": "r²SCAN+rVV10, with Bader's analysis of the density", "program": "our DFT code", "known_error": "In our tests on over 100 crystals, our DFT code's and VASP's mean charges of an element differed by 0.01 e in the median, and by about 0.3 e at most, in perchlorates, where our DFT code's match a calculation with all the electrons."}, "notes": ["A Bader charge is not an oxidation state: in a salt it's usually smaller, and in an alloy it also counts how the atoms share the space.", "Our own script averages the atoms' charges, and gives any maximum of the density on a bond between two like atoms of a non-metal or metalloid to those atoms.", "The remaining notes are on the crystal's structure and ground state.", "In our tests on compounds of Rh, Ir, Pd, Pt or Au with oxygen or a halogen, the gap in r²SCAN+rVV10 was typically 30 to 50% narrower than HSE06's, which may itself be too wide."], "values": {"mean_charges_e": {"K": 0.89, "Na": 0.87, "Rh": 0.99, "Cl": -0.61}, "mean_basin_volumes_Å3": {"K": 21.7, "Na": 8.6, "Rh": 13.1, "Cl": 30.7}}, "structure": {"cell": {"a": 6.829, "c": 6.521}, "sites": [["K", "2d", "1/3", "2/3", 0.3266], ["Na", "1a", 0, 0, 0], ["Rh", "1b", 0, 0, 0.5], ["Cl", "6i", 0.1625, 0.8375, 0.7093]], "relaxed_in": "r²SCAN+rVV10", "starting_structure": "a calculated one, made by putting other elements into a structure from the Materials Project or the Crystallography Open Database and relaxing it with the learned potential PET-OMat"}, "ground_state": {"method": "r²SCAN+rVV10", "program": "our DFT code", "energy_above_hull_meV_per_atom": 17, "magnetic_order": "none"}, "notes_on_the_results": {"notes": ["The basins leave out 5% of the cell, where the density is under 0.001 electrons per bohr³."]}, "run_times": {"this_property": ["Our DFT code, r²SCAN+rVV10 single point with Bader charges (10 atoms, 180 k-points): 27 s on 4 vCPUs (Intel Xeon)."]}}